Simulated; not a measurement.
{"formula": "GdNiAl4", "space_group": "Cmcm", "property": "orbital make-up of the electronic states", "method": {"name": "r²SCAN, with Löwdin's projections of the states", "program": "our DFT code", "known_error": "In our tests on 61 crystals, our DFT code and VASP agreed within 0.05 eV on a centre and 1 point on a share nine times in ten, but another choice of orbitals often changes a share by 10 to 60% of itself, and typically moves a centre by 0.1 eV, or by 0.3 for an early metal's d and 0.7 for a metal's p."}, "notes": ["Our DFT code projects the states on free atoms' orbitals, made orthogonal by Löwdin's method, and our own script averages over energy, so counts and shares are approximate.", "A shell's centre is the mean energy of the middle 80% of its filled states, over all its element's atoms, and its marks are the means around their 10% and 90% points. Its count includes its share of the bonds, so a formally empty shell has one too.", "r²SCAN puts Gd's filled 4f states about 3 eV too high, and its empty ones too low.", "Energies are from the Fermi level, and states are counted down to −12 eV, or −17 for Gd 5d and Al 3p. A shell may have gaps between its marks, so its centre is a mean and needn't be a level. Weight in a distant band can pull a mark far out, and the centre too.", "Densities of states are of both spins, and are converged to about 5%, except beside narrow peaks and in dips. Those at the Fermi level are averaged over about 0.1 eV, so beside a steep edge they take in its tail.", "The rest of the states lies in shells that aren't named, such as most elements' outer s, or in no orbital, as between the atoms. Most metals' empty p shells aren't projected on, so their neighbours' counts and shares take in part of that weight.", "The d shell of Gd is wide enough to take in part of the neighbours' states, so its weight in the filled states and at the Fermi level can be too high.", "These states are calculated without spin–orbit coupling, which would split Gd 4f.", "The remaining notes are on the crystal's structure and ground state.", "r²SCAN can choose the wrong magnetic order in a metal."], "structure": {"cell": {"a": 4.06, "b": 15.464, "c": 6.569}, "sites": [["Gd", "4c", 0, 0.3837, 0.25], ["Ni", "4c", 0, 0.7259, 0.25], ["Al", "4a", 0, 0, 0], ["Al", "4c", 0, 0.5779, 0.25], ["Al", "8f", 0, 0.1903, 0.053]], "relaxed_in": "r²SCAN", "starting_structure": "a calculated one from the Materials Project"}, "values": {"filled_shells": {"Gd 5d": {"electrons_per_atom": 2.5, "centre_eV": -2.53, "lower_mark_eV": -6.1, "upper_mark_eV": -0.5}, "Gd 4f": {"electrons_per_atom": 7.0, "centre_eV": -5.14, "lower_mark_eV": -5.2, "upper_mark_eV": -5.1}, "Ni 3d": {"electrons_per_atom": 8.9, "centre_eV": -2.58, "lower_mark_eV": -3.7, "upper_mark_eV": -1.5}, "Al 3p": {"electrons_per_atom": 2.1, "centre_eV": -3.45, "lower_mark_eV": -7.4, "upper_mark_eV": -0.9}}, "states_at_the_fermi_level_per_eV_per_atom": 0.32, "mean_states_per_eV_per_atom_in_ranges_from_the_fermi_level": {"−1.5 to 0 eV": 0.43, "−0.3 to 0 eV": 0.33, "0 to 0.3 eV": 0.28, "0 to 1.5 eV": 0.38}, "shares_at_the_fermi_level_percent": {"Al 3p": 45, "Gd 5d": 26, "Ni 3d": 14, "Gd 4f": 2, "the rest": 14}, "states_at_the_fermi_level_per_eV_per_atom_of_its_element": {"Gd 5d": 0.5, "Gd 4f": 0.044, "Ni 3d": 0.26, "Al 3p": 0.22}}, "ground_state": {"method": "r²SCAN", "program": "our DFT code", "energy_above_hull_meV_per_atom": 0, "magnetic_order": "antiferromagnetic"}, "notes_on_the_results": {"notes": ["Within 1.5 eV of the Fermi level the density of states, per eV and atom and averaged over about 0.1 eV, is highest (0.84) at the lower end of that range. Within 1.5 eV of the Fermi level it is lowest (0.24) at +0.30 eV."]}, "run_times": {"this_property": ["Our DFT code, r²SCAN single point with density of states (24 atoms, 162 k-points, 800-point k-mesh for the density of states, spin-polarised): 74 s on 16 vCPUs (AMD EPYC)."]}}